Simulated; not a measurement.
{"formula": "AlPu3S6", "space_group": "Cmc2_1", "property": "refractive index and optical absorption", "method": {"name": "r²SCAN by independent particles, moved to HSE06's gap, without excitons, local fields, phonons or spin–orbit coupling", "program": "dft", "known_error": "We have no test on magnets, and in our tests on 54 other crystals with direct gaps over 1.2 eV, it missed the refractive index measured below the gap by 3% on average."}, "notes": ["Spin–orbit coupling, which is left out, splits a partly filled f shell, and may change the gap and this spectrum markedly.", "The onsets share the error of HSE06's gap. We have no test on such magnets, and in our tests on four magnetic dioxides of actinides HSE06 missed the measured gap by 0.3 eV on average.", "The remaining notes are on the crystal's structure and ground state.", "A partly filled 5f shell has several states in r²SCAN, and a calculation can end in one that is up to 0.1 eV per atom above the lowest, with another gap and another ranking of the magnetic orders.", "r²SCAN puts the filled 5f levels of plutonium too high and the empty ones too low, so the real gap may be much wider than r²SCAN's.", "r²SCAN can choose the wrong magnetic order, or give one to a crystal that really has none."], "caution": "Some of these results are doubtful; see the notes after them.", "structure": {"cell": {"a": 10.853, "b": 13.625, "c": 6.558}, "sites": [["Al", "4a", 0, 0.1961, 0], ["Pu", "4a", 0, 0.3937, 0.3878], ["Pu", "8b", 0.1858, 0.1013, 0.4512], ["S", "4a", 0, 0.042, 0.1311], ["S", "4a", 0, 0.214, 0.6589], ["S", "8b", 0.1601, 0.4779, 0.6698], ["S", "8b", 0.1619, 0.2631, 0.1637]], "relaxed_in": "r²SCAN", "starting_structure": "a calculated one from the Alexandria database"}, "values": {"refractive_index_at_long_wavelengths": 2.4, "electronic_permittivity": 5.74, "refractive_index_at_589_nm": 2.57, "refractive_index_at_589_nm_by_polarisation": {"along a": 2.64, "along b": 2.46, "along c": 2.62}, "birefringence_at_long_wavelengths": 0.098, "birefringence_at_589_nm": 0.177, "abbe_number": null, "onset_of_direct_absorption_at_1_per_μm_eV": 2.52, "onset_above_band_gap_eV": 0.06, "onset_of_direct_absorption_at_10_per_μm_eV": 2.65, "direct_absorption_at_589_nm_per_μm": 0, "efficiency_of_an_ideal_solar_cell_0.5_μm_thick_by_direct_absorption_percent": 12.1}, "ground_state": {"method": "r²SCAN", "program": "dft", "energy_above_hull_meV_per_atom": 0, "magnetic_order": "antiferromagnetic", "kind_of_order_is_decided_in_this_method": false}, "notes_on_the_results": {"notes": ["Every transition is moved up by 1.90 eV, which makes the least direct gap 2.46 eV, as in HSE06. That is also its band gap.", "The transition across r²SCAN's least direct gap is forbidden or nearly so: its Kane energy 2|p|²/m is under 0.01 eV. No transition at that point up to 3.0 eV higher has a mean Kane energy of 1 eV.", "Some polarisation reaches 1 per μm at 2.51 eV, and at 2.59 eV all of them do, a spread of 0.08 eV. By axis, it is first reached at 2.54 eV along a, 2.59 eV along b and 2.51 eV along c.", "Up to 9 eV, the mean ε₂, smoothed by 0.1 eV, has a peak of 2.6 at 2.9 eV.", "The mean index rises by 0.4151 from 656 to 486 nm, for an Abbe number of 3.8, which doesn't count, since the crystal absorbs at or near those wavelengths.", "Sunlight (AM1.5G) offers 6.7 mA/cm² above the band gap of 2.46 eV, of which a film 500 nm thick on a mirror, with no reflection at its front, absorbs 6.1. With only the radiative loss of a perfect absorber with that gap, a film's efficiency would be 12.1%. That is as uncertain as the absorption near the edge.", "The shift exceeds the gap that it corrects, so the strength of the absorption near the edge is uncertain. Where that absorption is strong, the index is uncertain too, even at long wavelengths. In a magnet one shift for all transitions is crude, and those within an ion's own shell, which colour many such crystals, are missing. With Pu, spin–orbit coupling could lower the edge by anything from almost nothing to about 1.2 eV, and no value from this spectrum is corrected for that. If p, d or f levels of Pu form a band edge, spin–orbit coupling mixes them, which can brighten a weak or forbidden transition, though not one that parity forbids, and can shrink the spread between polarisations. r²SCAN misplaces the f levels of Pu, so the transitions from or to them are unreliable.", "The remaining notes are on the crystal's structure and ground state.", "The ground state's moments on plutonium are the spins alone, without the orbital moments that spin–orbit coupling brings. The real moments on plutonium, and their order, may be quite different, or they may vanish.", "The ground state's band edges weren't searched for again with spin–orbit coupling, so its gap with that may be too wide."]}, "run_times": {"this_property": ["HSE06 single point with band energies, 2 runs (40 atoms, 8 k-points, bands at 4 k-points, spin-polarised): 36 to 70 min each on 32 vCPUs (Intel Xeon).", "PBEsol+U single point, 2 runs (40 atoms, 4 k-points, spin-polarised): 2.1 to 6.3 min each on 4 vCPUs (Intel Xeon).", "PBEsol+U search for the lowest filling of the orbitals (40 atoms, 4 k-points, spin-polarised, light settings): 1.9 min on 16 vCPUs (AMD EPYC).", "r²SCAN single point with independent-particle optics, 2 runs (40 atoms, 48 k-points, spin-polarised): 9.2 min (1 k-point for the optics, 203 empty bands) and 1.9 h (321 empty bands, k·p interpolation between the k-points) on 16 vCPUs (Intel Xeon).", "Together these used 90 vCPU-hours."]}}